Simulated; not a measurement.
{"formula": "Au2Ga3", "space_group": "P-3m1", "property": "electric field gradients and quadrupole couplings", "method": {"name": "r²SCAN", "program": "dft", "known_error": "These runs use's own PAW data, which differ from the ground state's."}, "notes": ["The gradients are for atoms at rest. Vzz is the tensor's principal value of largest size. A coupling is the size of eQVzz/h, for the isotope's tabulated quadrupole moment Q (Stone, IAEA, INDC(NDS)-0833, 2021). A site's number counts its element's sites in the structure's order.", "Spin–orbit coupling is left out, which can move the gradients at and beside Au. In our tests it moved some heavy elements' by next to nothing, and Bi's in Bi₂Se₃ by over half."], "caution": "Some of these results are doubtful; see the notes after them.", "values": {"sites": {"Au": {"Vzz_1e21_V_per_m2": 12.9, "asymmetry": 0.0, "Vzz_axis": "along c (towards a neighbouring Ga)", "isotope": "197Au", "quadrupole_coupling_size_MHz": 171, "highest_NQR_line_MHz": 85.5}, "Ga1": {"Vzz_1e21_V_per_m2": 5.15, "asymmetry": 0.0, "isotope": "69Ga", "quadrupole_coupling_size_MHz": 21.3, "highest_NQR_line_MHz": 10.7}, "Ga2": {"Vzz_1e21_V_per_m2": 3.59, "asymmetry": 0.0, "isotope": "69Ga", "quadrupole_coupling_size_MHz": 14.8, "highest_NQR_line_MHz": 7.42}}}, "structure": {"cell": {"a": 4.254, "c": 6.05}, "sites": [["Au", "2d", "1/3", "2/3", 0.2089], ["Ga", "1a", 0, 0, 0], ["Ga", "2d", "1/3", "2/3", 0.6509]], "relaxed_in": "r²SCAN", "starting_structure": "a calculated one from the Alexandria database"}, "ground_state": {"method": "r²SCAN", "program": "dft", "energy_above_hull_meV_per_atom": 90, "magnetic_order": "none"}, "notes_on_the_results": {"notes": ["By Löwdin's projections in the DFT code, Au's d orbitals hold 9.55 electrons, and dxy + dx²−y² − (dxz + dyz)/2 − dz² is −0.02, with z along the axis of Vzz. These counts move charge from anions to cations, so they compare only between sites with like neighbours, and to about 0.03 electron. A positive imbalance makes Vzz more positive, but uneven p orbitals, which aren't counted, often outweigh it.", "The gradient at Au is less sure than the known error says. Those of linear gold(I) were 11 to 38% too small, and those of square-planar gold(III) up to 1.9 mm/s off, most of all where the measured one is near zero.", "At Ga1 and Ga2, a coarser mesh of k-points may change the gradient by up to a quarter, or by 0.04 × 10²¹ V/m² where it is small."]}, "run_times": {"this_property": ["r²SCAN single point with electric field gradients (5 atoms, 5,082 k-points): 56 s on 4 vCPUs (Intel Xeon).", "r²SCAN single point with electric field gradients on a coarser k-mesh as a check (5 atoms, 2,304 k-points): 23 s on 4 vCPUs (Intel Xeon).", "r²SCAN single point (5 atoms, 1,176 k-points): 16 s on 4 vCPUs (AMD EPYC).", "Together these used 6.3 vCPU-minutes."]}}